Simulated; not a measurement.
{"kind": "the pinning of a ferroelectric domain wall by a point defect", "material": "Hf₀.₅Zr₀.₅O₂ (ordered, in planes that alternate along c)", "phase": "the polar orthorhombic phase (Pca2₁), with its long axis a, its polar and spacer layers of oxygen stacked along b, and its polar axis c. Its non-polar parent is taken as the cubic fluorite", "condition": "on its own relaxed lattice", "wall": "180° wall on (010), with the tetragonal pattern kept and the polar layers in register", "domains": "B is A under the operation (−a,b,−c) about a cation's site of the cubic fluorite. The tetragonal pattern is the oxygen columns' alternating shift along a.", "route": "As the wall moves, each oxygen stays within its own tetrahedron of cations.", "defect": "a vacancy of O, with a charge of +2", "site": "at (0.25, 0.75, 0.25) of the non-polar parent's cell. The oxygen's site has 3 cation neighbours in A and 3 in B", "method": "Plane-wave PAW DFT at 0 K, with no applied field and no zero-point energy, in our DFT code, whose builds are named with the runs below. The main method is r²SCAN+rVV10, on whose forces the structures were relaxed. The periodic cell has 216 sites and two walls, and is 45 Å long. Its vectors are held at the clean cell's, midway through a step. The defect repeats every 7.3 Å along the wall, one to 53 Å², and every energy is for that area. A uniform background balances its charge, with no correction. Its images make a charged sheet, whose field can attract a wall that is more polarisable than a domain. One wall was put at 4 places, 5.0 Å apart. At each, the defect began on its own site, wherever the switching had carried that, and its diffusion wasn't searched. Deep in a domain the defect lies 12.7 Å or more from either wall. Each time DFT relaxed it, the learned potential PET-MAD then relaxed 11 shaken copies, and DFT tried the lowest other forms that it found, and those from the wall's other places, if any. PET-MAD also relaxed up to 22 starts each time with one nearby oxygen moved by about 1 Å. DFT tried up to three low forms from those, and any like forms from the other places, short of a hop, which lowered none of the structures. Switching carries the defect along, and a wall that leaves it behind wasn't calculated. A wall's stated distance leaves out any slide or lean of under a fifth of a step. At its lowest place, the host's moves and any empty site count from a clean cell whose wall lies only about there, which can shift them by 0.1 Å or more. A climbing elastic band joins each place to the next. It began on the clean wall's path, and on another too where PET-MAD found a lower one from other orders of the moving rows. The values in r²SCAN, PBEsol, LDA and HSE06 are single points on the main method's structures, stretched to each one's own lattice, which tend to agree better than separate relaxations would. At this wall the LDA can favour the form halfway through a step, where it usually has no point. So its barriers, which count from a band's ends, can lie far under its highest climbs, as they did by 21 to 69% in three alloys that are rich in Zr. Our DFT code's energies are on a shifted 2×2×1 k-mesh, at a cutoff of 540 eV (510 in HSE06). Its search for lower electronic states was on for each of those points, which were closed shells, without spin.", "numerical_checks": "For 55 cases in AlN, GaN and ZnO, a cell of 1.5 or 2 times the area, with longer columns, changed 54 bindings by 0.012 eV on average (7% of their mean size, and 0.15 eV at most, though some under 0.04 eV rose by half or more), and one by 0.22 eV, or 46% (GaN's N vacancy with a charge of +3, which took another form in the wider cell). But the barrier through the defect, less the clean wall's, fell in 46 of the 47 that have one, on average by about 100% of its mean size, and in nine enough to change its sign. For three defects in PbTiO₃, at 2.25 times the area, those two changes were 27% and 87%. For six at HfO₂'s Pbca wall, at twice the area, they were 7% and 104%, and for a charged vacancy the second changed sign. At another of HfO₂'s (010) walls three bindings fell by 8 to 38%, most for a charged vacancy that had held the wall partway through a step. So barriers, and such bindings, hold only for the cell that is named. Other walls of fluorites, and the niobates, hadn't been compared so. In 16 cases VASP's bindings on the same structures differed by 4% on average. Three times as many shaken copies changed none of 15 defects in AlN, HfO₂ and PbTiO₃ by over 1 meV, but shakes can miss a lower form altogether. Only fluorites can have had such starts, and the method says if they did. ", "series": ["The 180° wall on (010), with the tetragonal pattern kept and the polar layers in register, moving so that each oxygen stays within its own tetrahedron of cations, in Hf₀.₅Zr₀.₅O₂ (ordered, in planes that alternate along c), on its own relaxed lattice, with a defect at (0.25, 0.75, 0.25) of the non-polar parent's cell, in a supercell of 216 sites, changing the defect", "The 180° wall on (010), with the tetragonal pattern kept and the polar layers in register, moving so that each oxygen stays within its own tetrahedron of cations, in Hf₀.₅Zr₀.₅O₂ (ordered, in planes that alternate along c), with a vacancy of O, with a charge of +2, at (0.25, 0.75, 0.25) of the non-polar parent's cell, changing the biaxial strain", "The 180° wall on (010), with the tetragonal pattern kept and the polar layers in register, moving so that each oxygen stays within its own tetrahedron of cations, with a vacancy of O, with a charge of +2, at (0.25, 0.75, 0.25) of the non-polar parent's cell, in a supercell of 216 sites, changing the crystal"], "lab_check": "No measured wall energy, barrier or binding energy was found for HfO₂ or ZrO₂, so these values are unchecked. Of the first twelve 180° walls calculated in Hf₀.₅Zr₀.₅O₂, the main method's lowest is the one that is locally Pbca, which is the one that has been imaged (PMC8814215). That is a weak test, since earlier calculations agree. A preprint's line scans find more La at two of HfO₂'s walls than in the domains (arXiv:2603.15041), and our mark, set beforehand, was that La paired with a vacancy binds by over 0.05 eV at more than half of the walls. It does so at four of the six that were calculated, one of them by only 0.07 eV, and the other two give no binding, since the vacancy hops. That too is weak, as it tests only a sign, and our rule for telling a hop was settled after those runs.", "doubts": ["Some of these results are doubtful; see the notes after them."], "frame": "The wall lies in the xy plane, with the domain A above it and B below, and a step moves it upwards, so that B grows. From the non-polar parent, A's cations are shifted against its anions towards +x, and B's towards −x, and at a 90° wall both towards +z as well. A row is a line of atoms along x.", "meanings": "The binding energy is how far the lowest of the wall's places lies below the defect deep in the domain that it prefers. It's about zero or negative for a defect that repels the wall. It's counted from the named site, and another may be far lower even in a domain. The highest climb is the largest rise from any place to a later one as the wall passes, where steps beyond those calculated are taken to have the clean barrier.", "binding_energy_eV": {"r²SCAN+rVV10": 0.584, "r²SCAN": 0.502, "PBEsol": 0.523, "LDA": 0.619, "HSE06": 0.491}, "energy_deep_in_B_less_that_deep_in_A_eV": {"r²SCAN+rVV10": 0.009, "r²SCAN": 0.013, "PBEsol": 0.001, "LDA": 0.003, "HSE06": 0.001}, "clean_wall's_barrier_eV": {"r²SCAN+rVV10": 0.141, "r²SCAN": 0.158, "PBEsol": 0.127, "LDA": 0.08, "HSE06": 0.145}, "highest_climb_to_pass_the_defect_upwards_and_downwards_eV": {"r²SCAN+rVV10": [0.734, 0.725], "r²SCAN": [0.673, 0.66], "PBEsol": [0.65, 0.649], "LDA": [0.701, 0.698], "HSE06": [0.637, 0.636]}, "agreement": "The methods agree on the sign of the defect's binding energy to the wall, and span 21% of the largest value. The methods agree on the sign of the highest climb to pass the defect, in the harder direction, less the clean wall's barrier, and span 21% of the largest value.", "as_the_wall_passes": {"states": ["defect deep in A", "wall 7.6 Å below the defect", "top of band 1", "wall about centred on the defect", "top of band 2", "wall 7.5 Å above the defect", "defect deep in B"], "energies_eV": {"r²SCAN+rVV10": [0.0, -0.08, -0.081, -0.584, -0.039, -0.042, 0.009], "r²SCAN": [0.0, -0.054, -0.045, -0.502, -0.009, -0.023, 0.013], "PBEsol": [0.0, -0.065, -0.053, -0.523, -0.022, -0.043, 0.001], "LDA": [0.0, -0.115, -0.117, -0.619, -0.076, -0.076, 0.003], "HSE06": [0.0, -0.069, -0.057, -0.491, -0.028, -0.043, 0.001]}}, "in_r²SCAN+rVV10": {"clean_wall_energy_mJ_per_m2": 368, "single_domain": {"lattice_Å": {"a": 5.251, "b": 5.039, "c": 5.063}, "change_of_polarisation_as_the_wall_passes_by_Berry_phases_µC_per_cm2": 107.8}, "deep_in_A": {"a vacancy of O": {"distances_of_the_nearest_counter_ions_from_the_empty_site_Å": [2.28, 2.29, 2.39, 3.19]}, "furthest_move_of_a_host_atom": "O, by 0.39 Å"}, "deep_in_B": {"a vacancy of O": {"distances_of_the_nearest_counter_ions_from_the_empty_site_Å": [2.27, 2.29, 2.41, 3.23]}, "furthest_move_of_a_host_atom": "O, by 0.38 Å"}, "at_the_lowest_of_the_wall's_places": {"a vacancy of O": {"distances_of_the_nearest_counter_ions_from_the_empty_site_Å": [2.14, 2.18, 2.61, 2.62]}, "furthest_move_of_a_host_atom": "O, by 0.55 Å"}}, "from_the_last_filled_level_to_the_first_empty_one_on_the_k-mesh_deep_in_A_deep_in_B_and_at_the_lowest_place_eV": {"about": "The charged sheet bends the bands across this cell, which can narrow these by 1 eV or more, and in a squat cell its images can widen them. So they're neither the crystal's gap nor a lone defect's level.", "r²SCAN+rVV10": [2.88, 2.83, 3.22], "HSE06": [3.84, 3.79, 4.2], "with_the_walls_and_no_defect": {"r²SCAN+rVV10": 4.5, "HSE06": 5.62}}, "structure_in_r²SCAN+rVV10": {"about": "The atoms within 3.9 Å of the defect at the lowest of the wall's places, in Å from it.", "atoms": ["Hf -1.284 0.973 -1.415", "Zr 1.346 0.941 1.435", "O -0.026 -0.616 -2.096", "O 0.053 -0.645 2.090", "O 0.012 2.326 -0.009", "O -2.266 -0.660 -0.141", "O 2.333 -0.686 0.189", "Hf -1.365 -1.826 1.271", "Zr 1.412 -1.797 -1.271", "O 0.012 -2.695 -0.006", "O -2.536 1.899 -0.025", "O -0.157 1.962 2.496", "O 0.193 1.976 -2.506", "O 2.593 1.891 0.033", "O 2.619 -0.137 -2.505", "O -2.567 -0.161 2.558", "O -2.401 -0.106 -2.726", "O 2.424 -0.118 2.790"]}, "notes_on_the_results": {"doubts": ["From 2 of its places all or part of the flat wall leant or moved, as it relaxed or in the search for lower forms.", "At its lowest place the wall is partway through a step. Holding it there costs more for a larger area, so the binding depends on the defects' spacing."]}, "run_times": ["r²SCAN+rVV10 relaxation of the unit cell in our DFT code, with starts or steps proposed by the learned potential PET-MAD, and its Berry phases (12 atoms): 55 s on 8 vCPUs (AMD EPYC).", "r²SCAN+rVV10 relaxations and elastic bands of a clean wall in our DFT code, with starts or steps proposed by the learned potential PET-MAD (108 atoms): 3,581 s on 8 vCPUs (AMD EPYC).", "r²SCAN+rVV10 single points in our DFT code, with a search for lower electronic states (108 atoms): 784 s on 8 vCPUs (AMD EPYC).", "r²SCAN+rVV10 relaxations and elastic bands of the clean wall in the defect's cell, in our DFT code, with starts or steps proposed by the learned potential PET-MAD (216 atoms): 1,965 s on 32 vCPUs (AMD EPYC).", "r²SCAN+rVV10 relaxations of the defect with the wall at one place, in our DFT code, with starts or steps proposed by the learned potential PET-MAD, 6 runs (215 atoms): 398 to 594 s each on 16 vCPUs (AMD EPYC).", "r²SCAN+rVV10 relaxations in our DFT code, where the defect's forms at the wall's places differed, from each other's (215 atoms): 3,182 s on 16 vCPUs (Intel Xeon).", "a search by the learned potential PET-MAD for forms of the defect with one anion moved far, and r²SCAN+rVV10 relaxations in our DFT code of any low ones, 6 runs: 226 to 436 s each on 16 vCPUs (AMD EPYC, Intel Xeon).", "r²SCAN+rVV10 elastic bands of one step of the wall, in our DFT code, with starts or steps proposed by the learned potential PET-MAD, 2 runs (215 atoms): 1,776 to 3,124 s each on 16 vCPUs (AMD EPYC).", "r²SCAN+rVV10 single points in our DFT code, with a search for lower electronic states, 2 runs (215 to 216 atoms): 1,004 to 1,999 s each on 16 vCPUs (AMD EPYC).", "r²SCAN relaxation of the unit cell in our DFT code, with starts or steps proposed by the learned potential PET-MAD, and its Berry phases (12 atoms): 61 s on 8 vCPUs (AMD EPYC).", "r²SCAN single points in our DFT code, with a search for lower electronic states, 2 runs (215 to 216 atoms): 987 to 1,738 s each on 16 vCPUs (AMD EPYC).", "PBEsol relaxation of the unit cell in our DFT code, with starts or steps proposed by the learned potential PET-MAD, and its Berry phases (12 atoms): 62 s on 8 vCPUs (AMD EPYC).", "PBEsol single points in our DFT code, with a search for lower electronic states, 2 runs (215 to 216 atoms): 329 to 488 s each on 16 vCPUs (AMD EPYC, Intel Xeon).", "LDA relaxation of the unit cell in our DFT code, with starts or steps proposed by the learned potential PET-MAD, and its Berry phases (12 atoms): 55 s on 8 vCPUs (AMD EPYC).", "LDA single points in our DFT code, with a search for lower electronic states, 2 runs (215 to 216 atoms): 239 to 421 s each on 16 vCPUs (AMD EPYC).", "HSE06 relaxation of the unit cell in our DFT code, with starts or steps proposed by the learned potential PET-MAD (12 atoms): 60 s on 8 vCPUs (AMD EPYC).", "HSE06 single points in our DFT code, with a search for lower electronic states, 2 runs (215 to 216 atoms): 147 to 188 s each on one H200."]}